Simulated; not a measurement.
{"formula": "CoGa2IrO8", "space_group": "Cmmm", "property": "relaxed structure and formation energy", "method": {"name": "r²SCAN+U (U = 2.3 eV on Co)", "program": "our DFT code", "known_error": "On oxides and halides with a U in our tests, it missed measured formation enthalpies by 0.03 eV per atom and volumes by 1% on average. Its competing phases and elements may have used any of our builds. Put on one zero, their energies agreed within 0.13 meV per atom in nine of ten, but about one magnetic run in fifty ended in another state."}, "notes": ["A learned potential took the relaxation's first steps, and DFT finished it. No distortion of lower symmetry was looked for, except any that an order of spins or orbitals brings, so the crystal may be unstable against one.", "The values with spin–orbit coupling rest on a further run, with no atom moved and the spins started along c. All the others leave it out. In our tests on six compounds, our DFT code and VASP differed by 0.01 eV per atom on average in the coupling's effect on the formation energy.", "The hull is built from a list of measured and predicted phases of these elements, in the same method. Most of those were relaxed by a learned potential and then loosely by DFT, which in a few left the potential's cell as it was.", "The energies of the metals with a U, and of O₂, F₂ and Cl₂, each have a shift that is fitted to measured formation enthalpies.", "The states at the Fermi level are averaged over about 0.1 eV.", "A label such as O1 counts that element's sites, in the structure's order.", "The formation energy is relative to Co's fitted energy, α-Ga, fcc Ir and O₂'s fitted energy.", "Our list of phases has no other structure of this formula, so none was compared.", "r²SCAN+U can choose the wrong magnetic order, or give one to a crystal that really has none."], "caution": "Some of these results are doubtful; see the notes after them.", "structure": {"cell": {"a": 6.202, "b": 6.411, "c": 5.959}, "sites": [["Co", "2a", 0, 0, 0], ["Ga", "4l", 0, 0.5, 0.2404], ["Ir", "2d", 0, 0, 0.5], ["O", "4g", 0.2941, 0, 0], ["O", "4h", 0.303, 0, 0.5], ["O", "8n", 0, 0.1878, 0.2456]], "relaxed_in": "r²SCAN+U (U = 2.3 eV on Co)", "before_relaxation": {"source": "a calculated one from the Alexandria database", "space_group": "Cmmm", "cell": {"a": 6.289, "b": 6.55, "c": 6.139}, "sites": [["Co", "2a", 0, 0, 0], ["Ga", "4l", 0, 0.5, 0.2431], ["Ir", "2d", 0, 0, 0.5], ["O", "4g", 0.2955, 0, 0], ["O", "4h", 0.3022, 0, 0.5], ["O", "8n", 0, 0.1931, 0.2616]]}}, "values": {"formation_energy_eV_per_atom": -1.351, "energy_above_hull_meV_per_atom": 84, "band_gap_eV": 0.0, "states_at_fermi_level_per_eV_per_atom": 0.26, "unenhanced_sommerfeld_coefficient_mJ_per_K2_per_mol_of_atoms": 0.62, "density_g_per_cm3": 7.27, "volume_Å3_per_atom": 9.87, "magnetic_order": "antiferromagnetic", "kind_of_order_is_decided_in_this_method": true, "net_moment_μB_per_formula_unit": 0.0, "formation_energy_with_spin_orbit_eV_per_atom": -1.362, "band_gap_with_spin_orbit_eV": 0.0, "states_at_fermi_level_with_spin_orbit_per_eV_per_atom": 0.26, "dimensions_of_bonding": 3, "is_polar": false, "nearest_neighbours_Å": {"Co–O": 1.82, "Ir–O": 1.88, "Ga–O": 1.92}, "neighbours": {"Co": "6 O (2 at 1.82 and 4 at 1.90 Å) [CoO₆ octahedron, angles 79 to 101°]", "Ga": "6 O (2 at 1.92, 2 at 1.97 and 2 at 2.00 Å) [GaO₆ octahedron, angles 77 to 100°]", "Ir": "6 O (2 at 1.88 and 4 at 1.94 Å) [IrO₆ octahedron, angles 77 to 103°]", "O1": "1 Co at 1.82 Å and 2 Ga at 1.92 Å", "O2": "1 Ir at 1.88 Å and 2 Ga at 1.97 Å", "O3": "1 Co at 1.90 Å, 1 Ir at 1.94 Å and 1 Ga at 2.00 Å"}, "shortest_distances_of_other_pairs_Å": {"Ga–Ga": 2.86, "Co–Ir": 2.98, "Co–Ga": 3.42, "Ga–Ir": 3.47}, "lowest_mixture_of_other_formulas": [{"formula": "CoIrO4", "space_group": "I4_1md", "share_of_atoms": 0.5, "formation_energy_eV_per_atom": -1.057, "structure_is_from": "Alexandria"}, {"formula": "Ga2O3", "space_group": "C2/m", "share_of_atoms": 0.417, "formation_energy_eV_per_atom": -2.176, "structure_is_from": "the Materials Project"}, {"formula": "O2", "share_of_atoms": 0.083}], "energy_above_that_mixture_meV_per_atom": 84}, "notes_on_the_results": {"notes": ["Through its 6 O, Co shares edges with 2 Ir, and corners with 8 Ga. Through its 6 O, Ga shares edges with 2 Ga, and corners with 4 Co and 4 Ir. Through its 6 O, Ir shares edges with 2 Co, and corners with 8 Ga.", "Occupations of the d shells' natural orbitals, out of 1 for each spin, with U = 2.3 eV on Co: Co, majority 1.00, 0.99 × 2, 0.52, 0.46 and minority 0.99, 0.98, 0.45, 0.37, 0.32.", "The electrons with a U may settle in several states, and this is the lowest that a search found in this cell.", "The crystal comes out as a metal with its U, which suits insulators: a U favours moments, and an order of charges or orbitals that would open a gap can be missed."]}, "run_times": {"relaxation_and_ground_state": ["The learned potential PET-OMat, first guess at the structure, which DFT may not use (12 atoms): 10 s on 4 vCPUs (Intel Xeon).", "Our DFT code, r²SCAN+U single point, 23 runs: from 9 s (12 atoms, 150 k-points, spin-polarised, light settings) to 31 s (12 atoms, 72 k-points, spin-polarised) on 4 vCPUs, summing to 5.3 min.", "Our DFT code, r²SCAN+U single point, 16 runs (spin-polarised): from 7 s (24 atoms, 96 k-points, light settings) to 25 s (24 atoms, 360 k-points) on 16 vCPUs (AMD EPYC), summing to 3.5 min.", "Our DFT code, r²SCAN+U search for the lowest filling of the orbitals, 4 runs (spin-polarised, light settings): from 19 s (24 atoms, 3×3×3 k-mesh) to 2.6 min (12 atoms, 32 k-points) on 4 vCPUs, summing to 5.0 min.", "Our DFT code, r²SCAN+U relaxation, 7 runs: from 13 s (12 atoms, 360 k-points, 6 steps) to 38 s (24 atoms, 147 k-points, spin-polarised, 11 steps) on 16 vCPUs (AMD EPYC), summing to 2.9 min.", "Our DFT code, r²SCAN+U single point with band energies (24 atoms, 360 k-points, bands at 184 k-points, spin-polarised): 33 s on 16 vCPUs (AMD EPYC).", "Our DFT code, r²SCAN+U single point with density of states (24 atoms, 5×5×5 k-mesh, 10×10×10 k-mesh for the density of states, spin-polarised): 40 s on 16 vCPUs (AMD EPYC).", "Our DFT code, r²SCAN+U+SOC single point with density of states (24 atoms, 5×5×5 k-mesh, 10×10×10 k-mesh for the density of states): 99 s on 16 vCPUs (AMD EPYC).", "Together these used 3.2 vCPU-hours."]}}